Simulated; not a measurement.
{"step": "CH3CH* → CH3C* + H*", "face": "ZrSi₂(021)", "about": "Part of a network of reactions for the thermal atomic layer deposition of ZrSi2 on itself. The slab was cut from the crystal at rev-vdW-DF2's lattice (a = 3.698, b = 14.789, c = 3.674 Å), and is 8.9 Å thick, with its lowest 56% of atoms held and Si outermost. In rev-vdW-DF2 it had the lowest surface energy, by only 2.8%, of 36 endings of 9 low-index faces that aren't polar, each in its smallest cell, at chemical potentials midway between those of the film's equilibria with its two neighbouring solids. In rev-vdW-DF2's tests of this slab with Cl, CO and an adatom, a finer k-mesh than the energies' moved an energy of adsorption by up to 0.02 eV (1.3%), a wider cell (where the site was the same) by 0.03 eV (2.3%), and more held layers by 0.10 eV (7.1%), where the percentages are of those energies' mean size. By rev-vdW-DF2's static energies this ending would take up more Si even at the film's Si-poor limit, so a lone fragment here binds to a face that would probably be partly covered.", "method": "Plane-wave PAW DFT in our DFT code. rev-vdW-DF2 made the structures and vibrations, from starts that learned potentials proposed, and r²SCAN+rVV10, optB88-vdW and RPBE are single points on those structures. optB88-vdW is close kin to rev-vdW-DF2, so their agreement shows little, and RPBE has no dispersion, so it binds large fragments too weakly. A star marks what is adsorbed. Each fragment is alone in its cell on a clean face, where a film that grows is crowded and rough. Energies are electronic, with no zero-point energy unless they say so. The slab is Zr18Si36, with its lowest 30 atoms held, in a cell of 0.92 nm² by 25 Å, with a dipole correction. Its k-mesh is 2×2 shifted for structures and 3×3 for energies, which are extrapolated from a Gaussian smearing of 0.2 eV. Each energy had a search for lower electronic states. rev-vdW-DF2's also tested for a magnet, and the other methods have spin only where it found one. Wavenumbers are with the slab held still, so by the reduced mass the stretch of a bond to one of its atoms is too low, by up to about half where that atom is much the lighter. Reactants and products are each at their lowest found, and apart, from runs that aren't among those timed here. Atoms count as bonded within 1.22 times the sum of their covalent radii plus 0.1 Å, and hollows of different stacking aren't told apart.", "search": "The learned potential PET-MAD began 18 scans and 40 guesses with the bonds half made, and refined the lowest, which it also tried at 24 other places. Another learned potential climbed from 32 copies of the lowest tops. DFT tried 1 of the lowest paths, and a lower one may exist. Moves between sites and conformers are taken to be faster than the step. One calculator jumped between all these structures, which is the likely cause of any warning on its trajectory's energy.", "known_errors": ["Against 15 barriers of small molecules on Ru, Rh, Ir and NiAl, derived from measurements (three are those of functionals that match molecular beams, one of them RPBE), the mean absolute error was 0.41 eV (46% of the mean size) in rev-vdW-DF2, 0.50 (55%) in r²SCAN+rVV10, 0.35 (39%) in optB88-vdW and 0.16 (18%) in RPBE. On average rev-vdW-DF2 put the 7 from the gas 0.56 eV (77%) too low, the 5 splittings on the surface 0.29 eV (31%) too low and the 3 recombinations 0.28 eV (22%) too high. In rev-vdW-DF2, 29 differences between them of over 0.2 eV (0.87 on average) were 58% off, and 86% had the right sign. So rev-vdW-DF2 missed our pass mark (0.2 eV and 25%, with differences under 50% off and 85% right in sign). RPBE met it. Trends between faces are barely tested. No measured case had a halogen, a precursor or a large ligand, or was on Mo or a silicide.", "A random 162 steps were searched again on PET-MAD alone, about three times as hard and from another seed. In rev-vdW-DF2 its top was over 0.1 eV lower (about 14% of a typical barrier) in 24, and that much higher in 11. Only 10 of the lower ones were converged saddles that lead to the products, and those were at most 0.5 eV lower.", "As a test of the program alone, VASP made r²SCAN+rVV10 single points on the same structures for 1099 steps of smaller fragments without spin. Its barriers differed from our DFT code's by a mean 0.004 eV (0.6% of their mean size), and by at most 0.03."], "outcome": "The top is a saddle that was converged on DFT's forces, with a negative curvature along its mode. DFT relaxations from its two sides gave the structures before and after it. Those could stop at 0.05 eV/Å, so either may be a shelf and no true minimum.", "top_above_the_reactants_eV": {"rev-vdW-DF2": 0.72, "r²SCAN+rVV10": 0.84, "optB88-vdW": 0.79, "RPBE": 0.85, "range": "0.13 eV, 16% of their mean size (0.12 eV without RPBE)"}, "reaction_energy_eV": {"rev-vdW-DF2": -0.27, "r²SCAN+rVV10": -0.33, "optB88-vdW": -0.22, "RPBE": -0.2, "range": "0.13 eV, 51% of their mean size (0.11 eV without RPBE)", "signs": "agree"}, "rates": {"about": "By transition-state theory, at kT/h over the highest in free energy of the top and the two sides, with no tunnelling, diffusion or count of equivalent paths. Where two fragments meet, a constant is per site, and is to be multiplied by both coverages. The adsorbate's atoms vibrate harmonically on a rigid slab, with imaginary modes and those under 50 cm⁻¹ raised to that, which understates the entropy of what is loosely bound.", "°C": [200, 300, 400], "forward": {"rev-vdW-DF2_zero_point_change_to_the_top_eV": -0.14, "rev-vdW-DF2_prefactor_over_the_top_at_300_°C_per_s": "5.0e+12", "log10_rate_constant_per_s": {"rev-vdW-DF2": [6.4, 7.6, 8.4], "r²SCAN+rVV10": [5.2, 6.6, 7.5], "optB88-vdW": [5.7, 7.0, 7.9], "RPBE": [5.1, 6.5, 7.4], "range": [1.3, 1.1, 1.0], "range_without_RPBE": [1.2, 1.0, 0.9]}}, "backward": {"rev-vdW-DF2_zero_point_change_to_the_top_eV": -0.04, "rev-vdW-DF2_prefactor_over_the_top_at_300_°C_per_s": "2.6e+12", "log10_rate_constant_per_s": {"rev-vdW-DF2": [2.1, 4.0, 5.2], "r²SCAN+rVV10": [0.2, 2.4, 3.9], "optB88-vdW": [2.0, 3.9, 5.2], "RPBE": [1.6, 3.5, 4.8], "range": [1.9, 1.6, 1.3], "range_without_RPBE": [1.9, 1.6, 1.3]}}}, "in_rev-vdW-DF2": {"apart": {"CH3CH*": "C to 1 Si and 1 Zr", "CH3C*": "C to 2 Si and 2 Zr", "H*": "H to 1 Si and 1 Zr"}, "along_the_path": {"before": {"eV_against_the_top_on_the_structures_mesh": -0.55, "parting_C1–H2_Å": 1.14, "bonded": "C to 1 Si and 2 Zr; H to 1 Zr"}, "top": {"eV_against_the_top_on_the_structures_mesh": 0.0, "parting_C1–H2_Å": 1.63, "bonded": "C to 1 Si and 2 Zr; H to 1 Si and 1 Zr"}, "after": {"eV_against_the_top_on_the_structures_mesh": -0.48, "parting_C1–H2_Å": 2.67, "bonded": "C to 1 Si and 2 Zr; H to 1 Si and 1 Zr"}}, "at_the_top": {"bonds_to_the_slab_Å": {"C1–Si(s)": [1.87], "C1–Zr(s)": [2.38, 2.39], "H2–Si(s)": [1.89], "H2–Zr(s)": [1.97]}, "own_bonds_Å": {"C1–C3": 1.53, "C3–H4": 1.1, "C3–H5": 1.1, "C3–H6": 1.1}, "bader_charge_e": -1.45, "bader_charges_e": {"C1": -1.3, "H2": -0.2, "C3": 0.04, "H4": 0.0, "H5": 0.0, "H6": 0.01}, "work_function_eV": {"clean": 4.95, "with_it": 4.66}, "d_band_centre_of_the_bonded_atoms_when_clean_eV": 1.31, "largest_move_of_a_slab_atom_Å": 0.15, "wavenumbers_cm-1": "1083i 117 176 195 310 325 514 764 986 1004 1032 1350 1415 1428 1520 2897 2951 2966", "structure_Å": "C1 0.00 0.00 0.55; H2 0.48 -1.54 0.36; C3 0.46 0.01 2.00; H4 -0.30 -0.43 2.68; H5 0.66 1.03 2.36; H6 1.39 -0.56 2.12; Zr(s) -0.87 -1.53 -1.06; Zr(s) 1.12 1.42 -1.01; Si(s) -1.52 0.98 0.08; Si(s) 1.36 -3.00 -0.48"}}, "run_times": ["a search for a fragment's poses with the learned potential PET-MAD (60 atoms): 182 s on 16 vCPUs (Intel Xeon).", "a search for a step's saddles with the learned potential PET-MAD (60 atoms): 798 s on 16 vCPUs (Intel Xeon).", "rev-vdW-DF2 search for a saddle and its ends in our DFT code, with the learned potential PET-MAD choosing the steps (60 atoms): 133 s on 16 vCPUs (AMD EPYC).", "rev-vdW-DF2 relaxation of a slab in our DFT code (54 atoms): 18 s on 16 vCPUs (AMD EPYC).", "rev-vdW-DF2 single point on a slab in our DFT code, with a search for lower electronic states, 3 runs (54 to 60 atoms): 11 to 221 s each on 16 vCPUs (AMD EPYC).", "r²SCAN+rVV10 single point on a slab in our DFT code, with a search for lower electronic states, 2 runs (54 to 60 atoms): 105 to 187 s each on 16 vCPUs (Intel Xeon).", "optB88-vdW single point on a slab in our DFT code, with a search for lower electronic states, 2 runs (54 to 60 atoms): 47 to 50 s each on 16 vCPUs (Intel Xeon).", "RPBE single point on a slab in our DFT code, with a search for lower electronic states, 2 runs (54 to 60 atoms): 16 to 18 s each on 16 vCPUs (AMD EPYC).", "searches for saddles and their ends with a learned potential, and not DFT (60 atoms): 15 s on one shared H100.", "rev-vdW-DF2 force constants of an adsorbate by finite differences in our DFT code (60 atoms): 257 s on 16 vCPUs (Intel Xeon)."]}